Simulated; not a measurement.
{"formula": "SrS3", "space_group": "P-42_1m", "property": "surface energy and band edges", "of": {"face": "(1 0 0)", "termination": "S, with SrS at 1.25 Å beneath it as cut"}, "method": {"name": "r²SCAN on a slab, with HSE06 for the band edges that are marked so", "program": "dft", "known_error": "In our tests on ten faces, ionisation energies were on average 0.4 eV off in HSE06 and 0.8 in r²SCAN, and up to 1.1 and 1.7 too low (MgO), and seven faces' affinities 0.3 and 0.4 eV off on average, and up to 0.9 and 1.2; the surface energy is untested."}, "notes": ["The band edges are the crystal's own, and leave out the face's states in the gap.", "The cut breaks 22.4 Sr–S (3.10 to 3.46 Å) bonds per nm², for the two new faces together.", "The slab is bare and stoichiometric. A learned potential (PET-OMat) chose its cut and starting positions, from which r²SCAN relaxed it, with its middle held. A reconstruction may have been missed.", "The remaining notes are on the crystal's structure and ground state.", "The gap in r²SCAN is typically 20 to 30% too narrow, by our tests."], "caution": "The crystal's structure or ground state is in some doubt; see the notes after the results.", "structure": {"cell": {"a": 6.752, "c": 3.961}, "sites": [["Sr", "2a", 0, 0, 0], ["S", "2c", 0, 0.5, 0.1936], ["S", "4e", 0.1846, 0.6846, 0.4734]], "relaxed_in": "r²SCAN", "starting_structure": "a calculated one from the Materials Cloud three-dimensional crystals database, as copied in the data set Massive Atomic Diversity", "slab": {"atoms": 24, "thickness_A": 20.3, "surface_cell": {"a": 3.96, "b": 6.75, "gamma": 90.0}}}, "values": {"surface_energy_J_per_m2": 0.43, "ionisation_energy_eV": 5.82, "electron_affinity_eV": 3.95, "ionisation_energy_hse06_eV": 6.28, "electron_affinity_hse06_eV": 3.7, "gap_at_face_eV": 1.54, "filled_surface_states_above_valence_top_eV": 0.33, "tensile_surface_stress_averaged_over_directions_N_per_m": 0.5, "outer_atoms_move_out_from_slab_middle_A": {"S": 0.04}}, "ground_state": {"method": "r²SCAN", "program": "dft", "energy_above_hull_meV_per_atom": 40, "magnetic_order": "none"}, "notes_on_the_results": {"notes": ["The remaining notes are on the crystal's structure and ground state.", "Another structure of this formula, one from the Materials Project in space group Aea2, lies 7 meV per atom below the crystal."]}, "run_times": {"this_property": ["The learned potential PET-OMat, first guess at the structure, which DFT may not use (8 atoms): 7 s on 4 vCPUs (AMD EPYC).", "The learned potential PET-OMat, screening and relaxations of candidate slabs, 3 runs (at most 128 atoms): from 42 s (1 face) to 3.1 min (12 faces) on 16 vCPUs, summing to 4.5 min.", "r²SCAN relaxation in a fixed cell, 6 runs (cell with vacuum): from 11 s (16 atoms, 15 k-points, 6 steps) to 36 s (48 atoms, 9 k-points, 6 steps) on 16 vCPUs (AMD EPYC), summing to 2.1 min.", "r²SCAN single point, 11 runs: from 7 s (8 atoms, 63 k-points) to 56 s (32 atoms, 9 k-points, cell with vacuum) on 4 vCPUs (AMD EPYC), summing to 4.2 min.", "r²SCAN single point (48 atoms, 9 k-points, cell with vacuum): 21 s on 16 vCPUs (AMD EPYC).", "r²SCAN single point with band energies, 3 runs (cell with vacuum): from 22 s (40 atoms, 9 k-points, bands at 10 k-points) to 38 s (48 atoms, 9 k-points, bands at 16 k-points) on 16 vCPUs (AMD EPYC), summing to 88 s.", "r²SCAN single point with band energies, 2 runs (8 atoms, 54 k-points, bands at 1 k-point): 7 s each on 4 vCPUs (AMD EPYC).", "HSE06 single point with band energies (8 atoms, 54 k-points, bands at 3 k-points): 11 s on 16 vCPUs (AMD EPYC).", "HSE06 single point, 3 runs (cell with vacuum): from 50 s (16 atoms, 8 k-points) to 9.4 min (32 atoms, 4 k-points) on 16 vCPUs (AMD EPYC), summing to 12 min.", "Together these used 5.8 vCPU-hours.", "These runs were for 3 cuts of its faces together."]}}